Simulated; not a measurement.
{"formula": "Fe2InO4", "space_group": "C2/m", "property": "vacancy", "of": {"defect": "O vacancy", "charge": 0}, "method": {"name": "r²SCAN+U (U = 2.5 eV on Fe) supercell, relaxed in a fixed cell", "program": "dft", "known_error": ""}, "notes": ["An element's sites are numbered in the order in which the structure lists them.", "The remaining notes are on the crystal's structure and ground state.", "r²SCAN+U can choose the wrong magnetic order, or give one to a crystal that really has none.", "With a U, an order of the d orbitals can distort a crystal far more than it really does."], "caution": "Some of these results are doubtful; see the notes after them.", "structure": {"cell": {"a": 5.824, "b": 3.383, "c": 8.745, "beta": 101.99}, "sites": [["Fe", "4i", 0.2153, 0, 0.6455], ["In", "2a", 0, 0, 0], ["O", "4i", 0.1306, 0, 0.3872], ["O", "4i", 0.2961, 0, 0.8783]], "relaxed_in": "r²SCAN+U (U = 2.5 eV on Fe)", "starting_structure": "a calculated one from the Materials Project"}, "values": {"formation_energy_with_its_atom_put_in_its_element_eV": null, "element_as": null, "change_of_net_moment_muB": null}, "ground_state": {"method": "r²SCAN+U", "program": "dft", "energy_above_hull_meV_per_atom": 49, "magnetic_order": "antiferromagnetic"}, "notes_on_the_results": {"notes": ["Those differ slightly, which adds to the error of any difference between the runs, and can by itself fail a check.", "Its energy isn't settled. Its run on the final, finer k-points didn't finish, which leaves only its energy on the relaxation's. The crystal itself has a lower form, into which the defect lets it relax. With the atom put back, the supercell of 84 atoms relaxes to 30 meV per atom under the crystal, or 2.49 eV in all. There O has moved furthest, by 0.16 Å, and to within 0.1 Å the space group is P1. In a supercell of 84 atoms that repeats every 10.1 Å, the calculation gave 3.40 eV for the vacancy on O1, against O₂'s fitted energy. The vacancy is set against the supercell relaxed without it, which lies 2.49 eV under the undistorted crystal. The cell's net moment changed by 4.00 μB. A lone vacancy's energy in this crystal may be very different, so nothing here counts as a value. A learned potential (PET-OMat) finds the crystal itself ready to distort, as DFT does, so DFT started from the undistorted crystal. Other minima weren't looked for, and one may be lower.", "The remaining notes are on the crystal's structure and ground state.", "The crystal's relaxation began in space group R-3m with 7 atoms in the primitive cell, and didn't keep that symmetry.", "The lowest calculated mixture of competing phases rests on the fitted energy of Fe, with which that metal's compounds are usually off by 0.1 eV for each of its atoms, and seldom by over 0.3. Alloys and other metal-rich compounds of Fe are left out in r²SCAN+U, and one of them might lower the mixture.", "The crystal comes out as a metal with its U, which suits insulators: a U favours moments, and an order of charges or orbitals that would open a gap can be missed."]}, "run_times": {"this_property": ["The learned potential PET-OMat, relaxations of a supercell with a vacancy (83 atoms, 2 defect positions): 60 s on 16 vCPUs (AMD EPYC).", "r²SCAN+U relaxation in a fixed cell, 3 runs (16 k-points, spin-polarised): from 17 min (83 atoms, 17 steps) to 24 min (84 atoms, 12 steps) on 16 vCPUs (AMD EPYC), summing to 61 min.", "r²SCAN+U single point, 2 runs (14 atoms, spin-polarised): 19 s (96 k-points) and 2.1 min (864 k-points) on 16 vCPUs (AMD EPYC).", "r²SCAN+U single point, with its SCF unconverged, 2 runs (83 atoms, 144 k-points, spin-polarised): 58 min to 2.1 h each on 32 vCPUs (Intel Xeon).", "r²SCAN+U single point, with its SCF unconverged (84 atoms, 16 k-points, spin-polarised): 29 min on 16 vCPUs (AMD EPYC).", "r²SCAN+U single point, out of memory (83 atoms, 144 k-points, spin-polarised): 29 s on 32 vCPUs (AMD EPYC).", "r²SCAN+U single point (84 atoms, 16 k-points, spin-polarised): 39 min on 32 vCPUs (Intel Xeon).", "Together these used 143 vCPU-hours.", "Its runs, timed or not, include those on the perfect crystal, but not any shared ones behind its element's energy."]}}